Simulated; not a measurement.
{"formula": "Zn2SnSe4", "space_group": "I-42m", "property": "piezoelectric response", "method": {"name": "r²SCAN+rVV10, from the Berry phases and stresses of strained cells, the Born charges and the vibrations at Γ, at 0 K, with the response to a field in r²SCAN", "program": "dft", "known_error": "In our tests of r²SCAN on three crystals like wurtzite, d₃₃ was 2 to 20% from the measured one, and a soft crystal's coefficients, or those whose electrons' and atoms' parts largely cancel, can be much further off."}, "notes": ["The coefficients are the independent ones of one domain, in Voigt's notation, with x along a and y in the plane of a and b. e is for a held strain, and d for a free crystal. Both change sign in the inverted crystal.", "The values leave out spin–orbit coupling.", "The remaining notes are on the crystal's structure and ground state.", "The gap in r²SCAN+rVV10 is typically 20 to 30% too narrow, by our tests.", "With spin–orbit coupling a gap in r²SCAN+rVV10 is usually too narrow, so it needn't be nearer the real one than the gap without."], "caution": "Some of these results are doubtful; see the notes after them.", "structure": {"cell": {"a": 5.627, "c": 11.143}, "sites": [["Zn", "4d", 0, 0.5, 0.25], ["Sn", "2a", 0, 0, 0], ["Se", "8i", 0.229, 0.229, 0.378]], "relaxed_in": "r²SCAN+rVV10", "starting_structure": "a calculated one, made by putting other elements into a structure from the Materials Project or the Crystallography Open Database and relaxing it with the learned potential PET-OMat"}, "values": {"largest_longitudinal_e_C_per_m2": 0.16, "largest_longitudinal_d_pC_per_N": 2.4, "largest_shear_d_pC_per_N": 5.3, "size_of_hydrostatic_d_pC_per_N": 0.0, "largest_longitudinal_g_mV_m_per_N": 26.9, "largest_thickness_coupling_k2_percent": 0.3, "largest_shear_thickness_coupling_k2_percent": 0.7, "largest_clamped_film_e31f_C_per_m2": 0.17, "largest_harvesting_figure_GPa": 0.3, "e_C_per_m2": {"e14": -0.12, "e36": -0.17}, "d_pC_per_N": {"d14": -3.6, "d36": -5.3}, "elastic_constants_GPa": {"C11": 56.5, "C12": 28.3, "C13": 33.0, "C33": 62.7, "C44": 33.4, "C66": 31.5}}, "ground_state": {"method": "r²SCAN+rVV10", "program": "dft", "energy_above_hull_meV_per_atom": 25, "magnetic_order": "none"}, "notes_on_the_results": {"notes": ["The longitudinal e is largest in size along (x, y, z) = (0.58, 0.58, 0.58), at −0.16 C/m². Of that, +0.58 comes from the electrons with the atoms held, and −0.74 from the atoms' shifts, to which the vibration at 203 cm⁻¹ (50% Se and 48% Zn, by kinetic energy) gives −0.37.", "A plate's most nearly longitudinal thickness vibration has a coupling k² of up to 0.3%, with the plate's normal along (x, y, z) = (0.59, 0.59, 0.56). Along it, the static permittivity with the cell held is 9.9, and the stiffness against stretching is 84 GPa. A shear thickness vibration's k² is up to 0.7%, with the normal along (x, y, z) = (0.72, 0.00, 0.69). Its motion is along (x, y, z) = (0.00, 1.00, 0.00), with an e of 0.14 C/m² in size and a stiffness at zero field of 32.4 GPa. The static permittivity along that normal is 10.1.", "In a film that its substrate holds in the plane, the transverse coefficient e₃₁,f, which is the charge on its faces for a stretch in the plane, is up to 0.17 C/m² in size, with the film's normal along c. With that normal, e₃₁,f is −0.17 C/m² for a stretch along (x, y, z) = (0.71, 0.71, 0.00), against +0.17 for one across that. Of the −0.17, +0.57 comes from the electrons with the atoms held, and −0.74 from the atoms' shifts, to which the vibration at 203 cm⁻¹ (75% Zn and 24% Se, by kinetic energy) gives −0.38. The harvesting figure e₃₁,f²/ε is up to 0.30 GPa, with the normal along c, where the film's relative permittivity is 10.6.", "In size, the largest longitudinal d is 2.4 pC/N, along (x, y, z) = (0.58, 0.58, 0.58). The largest voltage coefficient g of a plate with electrodes on its faces, which is d over the free crystal's permittivity, both along its normal, is 26.9 mV m/N, along (x, y, z) = (0.58, 0.58, 0.56). The largest shear coefficient of any cut is 5.3 pC/N in size, with the field along c, and the shear in the plane normal to the field. The crystal isn't polar, so an equal pressure on all sides gives no polarisation.", "The electrons' and the atoms' parts largely cancel, so e and the figures that follow from it are rough."]}, "run_times": {"this_property": ["r²SCAN+rVV10 finite-difference Γ-point phonons with their ground state (7 atoms, 147 k-points): 63 s on 16 vCPUs (Intel Xeon).", "r²SCAN DFPT permittivity and Born charges with their ground state (7 atoms, 147 k-points, further k-points of its own for the field's response): 22 s on 16 vCPUs (AMD EPYC).", "r²SCAN+rVV10 single point with Berry-phase polarisation, 5 runs (7 atoms, 6×6×6 k-mesh): 10 to 34 s each on 4 vCPUs, summing to 1.7 min.", "Together these used 30 vCPU-minutes."]}}